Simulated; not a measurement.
{"formula": "Na2CeMnCl8", "space_group": "P2/m", "property": "magnetic ground state among collinear orders", "method": {"name": "r²SCAN+U+rVV10 (U = 1.7 eV on Mn)", "program": "dft", "known_error": "On oxides and halides with a U in our tests, it told rightly whether a magnet has a net moment or is an antiferromagnet in 158 of 184, missed measured ordered moments by 0.3 μB on average, and gave an order to 10 of 11 that really have none."}, "notes": ["The moments are spins alone, and a site's is that within a sphere whose radius is about 0.4 of its atom's shortest bond.", "In our tests on five chlorides and bromides, the gap in r²SCAN with a U was up to 1.5 eV too narrow."], "caution": "Some of these results are doubtful; see the notes after them.", "structure": {"cell": {"a": 6.083, "b": 7.981, "c": 6.39, "beta": 93.16}, "sites": [["Na", "2i", 0, 0.2682, 0], ["Ce", "1g", 0.5, 0, 0.5], ["Mn", "1h", 0.5, 0.5, 0.5], ["Cl", "2m", 0.2435, 0, 0.1601], ["Cl", "2n", 0.2609, 0.5, 0.1908], ["Cl", "4o", 0.2691, 0.2498, 0.6523]], "relaxed_in": "r²SCAN+U+rVV10 (U = 1.7 eV on Mn)", "starting_structure": "a calculated one from the Alexandria database"}, "values": {"magnetic_order": "ferromagnetic", "kind_of_order_is_decided_in_this_method": false, "net_moment_μB_per_formula_unit": 5.0, "magnetisation_T": 0.19, "site_moments_μB": {"Ce": 0.09, "Mn": 4.38}, "list_of_orders": [{"order": "parallel spins", "energy_meV_per_magnetic_atom": 0}, {"order": "spins opposed in all of the Mn–Mn pairs at 6.08 Å, all at 6.39 Å and none at 7.98 Å", "energy_meV_per_magnetic_atom": 0.1}, {"order": "spins opposed in all of the Mn–Mn pairs at 6.08 Å, none at 6.39 Å and none at 7.98 Å", "energy_meV_per_magnetic_atom": 0.4}, {"order": "spins opposed in none of the Mn–Mn pairs at 6.08 Å, all at 6.39 Å and none at 7.98 Å", "energy_meV_per_magnetic_atom": 0.5}]}, "ground_state": {"method": "r²SCAN+U+rVV10", "program": "dft", "energy_above_hull_meV_per_atom": 37}, "notes_on_the_results": {"notes": ["By their coarse meshes of k-points, the list's energies can be several meV off.", "The magnetic order is undecided, since the lowest states are too close to rank with confidence. One of them has opposed spins and no net moment, and the values are for another.", "This is the lowest state found from eight collinear starts. The list's distances and energies, per Mn, are from rougher runs with fewer k-points, on the structure relaxed from parallel spins. With the full k-points, and relaxed only where that promised a gain, the best other state lies 0.1 meV per Mn higher. In the rougher runs, an opposed order at +3.3 meV per Mn has a gap in r²SCAN+U+rVV10 that is 0.12 eV wider than parallel spins'. The list leaves out further states, from +3.0 up.", "The electrons with a U may settle in several states, and this is the lowest that a search found in this cell."]}}